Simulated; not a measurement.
{"formula": "LiCu2F4", "space_group": "P2_1/m", "property": "magnetic ground state among collinear orders", "method": {"name": "r²SCAN", "program": "dft", "known_error": "On insulators without a U in our tests, it told rightly whether a magnet has a net moment or is an antiferromagnet in 124 of 135, missed measured ordered moments by 0.4 μB on average, and gave an order to 9 of 22 that really have none. Its competing phases and elements may have used any of our builds. Put on one zero, their energies agreed within 0.13 meV per atom in nine of ten, but about one magnetic run in fifty ended in another state."}, "notes": ["The moments are spins alone, and a site's is that within a sphere whose radius is about 0.4 of its atom's shortest bond.", "A label such as F1 counts that element's sites, in the structure's order."], "caution": "Some of these results are doubtful; see the notes after them.", "values": {"magnetic_order": "antiferromagnetic", "kind_of_order_is_decided_in_this_method": true, "net_moment_μB_per_formula_unit": 0.0, "site_moments_μB": {"Cu": [0.41, -0.41], "F1": [0.06, -0.06], "F3": [0.03, -0.03]}, "list_of_orders": [{"order": "the ground state's order (spins opposed in none of the Cu–Cu pairs at 3.02 Å, none at 3.13 Å, none at 3.21 Å, none at 3.38 Å, all at 3.43 Å and none at 3.88 Å)", "energy_meV_per_magnetic_atom": -1.4}, {"order": "spins opposed in none of the Cu–Cu pairs at 3.02 Å, all at 3.13 Å, all at 3.21 Å, all at 3.38 Å, all at 3.43 Å and none at 3.88 Å", "energy_meV_per_magnetic_atom": -1.2}, {"order": "spins opposed in all of the Cu–Cu pairs at 3.02 Å, all at 3.13 Å, all at 3.21 Å, none at 3.38 Å, all at 3.43 Å and none at 3.88 Å", "energy_meV_per_magnetic_atom": -0.9}, {"order": "spins opposed in all of the Cu–Cu pairs at 3.02 Å, none at 3.13 Å, none at 3.21 Å, all at 3.38 Å, all at 3.43 Å and none at 3.88 Å", "energy_meV_per_magnetic_atom": -0.4}, {"order": "parallel spins", "energy_meV_per_magnetic_atom": 0}, {"order": "spins opposed in none of the Cu–Cu pairs at 3.02 Å, none at 3.13 Å, all at 3.21 Å, none at 3.38 Å, none at 3.43 Å and all at 3.88 Å", "energy_meV_per_magnetic_atom": 64}]}, "structure": {"cell": {"a": 3.128, "b": 9.859, "c": 5.059, "beta": 94.48}, "sites": [["Li", "2e", 0.1333, 0.25, 0.8064], ["Cu", "4f", 0.3379, 0.5763, 0.7308], ["F", "2a", 0, 0, 0], ["F", "2e", 0.6335, 0.25, 0.0522], ["F", "4f", 0.2826, 0.1138, 0.5582]], "relaxed_in": "r²SCAN", "starting_structure": "a calculated one from the Alexandria database"}, "ground_state": {"method": "r²SCAN", "program": "dft", "energy_above_hull_meV_per_atom": 99}, "notes_on_the_results": {"notes": ["By their coarse meshes of k-points, the list's energies can be several meV off.", "Spins are parallel out to 3.38 Å, and opposed in all of the Cu–Cu pairs at 3.43 Å and in none at 3.88 Å. The spins form (010) layers 1.5 to 3.4 Å apart, two up and two down. The pairs that F bridges at over 140° are Cu–F–Cu at 3.88 Å (180°), all parallel.", "This is the lowest state found from 19 collinear starts. The list's distances and energies, per Cu, are from rougher runs with fewer k-points, on the structure relaxed from parallel spins. With the full k-points, and relaxed only where that promised a gain, this state lies 1.4 meV per Cu below parallel spins. Relaxing this order promised next to no gain, so its structure is the one to which the parallel start relaxed. The list leaves out further states, from +0.3 up. In the list, the state at +64 is a metal.", "Without a U, the gap in r²SCAN of a compound with moments on an open d shell can be several times too narrow."]}}